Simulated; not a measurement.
{"formula": "La2MgZn2", "space_group": "Cmmm", "property": "Bader charges", "method": {"name": "r²SCAN, with Bader's analysis of the density", "program": "our DFT code", "known_error": "In our tests on over 100 crystals, our DFT code's and VASP's mean charges of an element differed by 0.01 e in the median, and by about 0.3 e at most, in perchlorates, where our DFT code's match a calculation with all the electrons."}, "notes": ["A Bader charge is not an oxidation state: in a salt it's usually smaller, and in an alloy it also counts how the atoms share the space.", "Our own script averages the atoms' charges, and gives any maximum of the density on a bond between two like atoms of a non-metal or metalloid to those atoms.", "Electrons between the atoms, as in an electride, count as an atom's unless the density has a maximum there."], "caution": "The crystal's structure or ground state is in some doubt; see the notes after the results.", "structure": {"cell": {"a": 4.6, "b": 15.374, "c": 3.744}, "sites": [["La", "4i", 0, 0.1291, 0], ["Mg", "2c", 0.5, 0, 0.5], ["Zn", "4j", 0, 0.2962, 0.5]], "relaxed_in": "r²SCAN", "starting_structure": "a calculated one from the Alexandria database"}, "values": {"mean_charges_e": {"La": 1.04, "Mg": 0.02, "Zn": -1.05}, "mean_basin_volumes_Å3": {"La": 27.8, "Mg": 25.2, "Zn": 25.9}}, "ground_state": {"method": "r²SCAN", "program": "our DFT code", "energy_above_hull_meV_per_atom": 33, "magnetic_order": "ferromagnetic"}, "notes_on_the_results": {"notes": ["The remaining notes are on the crystal's structure and ground state.", "DFT often gives a metal weak moments that the real one lacks, so this one's may not be real."]}, "run_times": {"this_property": ["Our DFT code, r²SCAN single point with Bader charges (5 atoms, 640 k-points, spin-polarised): 93 s on 4 vCPUs (AMD EPYC)."]}}